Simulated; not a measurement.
{"formula": "Y5Sn3", "space_group": "I4/mcm", "property": "orbital make-up of the electronic states", "method": {"name": "r²SCAN, with Löwdin's projections of the states", "program": "our DFT code", "known_error": "In our tests on 61 crystals, our DFT code and VASP agreed within 0.05 eV on a centre and 1 point on a share nine times in ten, but another choice of orbitals often changes a share by 10 to 60% of itself, and typically moves a centre by 0.1 eV, or by 0.3 for an early metal's d and 0.7 for a metal's p."}, "notes": ["Our DFT code projects the states on free atoms' orbitals, made orthogonal by Löwdin's method, and our own script averages over energy, so counts and shares are approximate.", "A shell's centre is the mean energy of the middle 80% of its filled states, over all its element's atoms, and its marks are the means around their 10% and 90% points. Its count includes its share of the bonds, so a formally empty shell has one too.", "Energies are from the Fermi level, and states are counted down to −17 eV. A shell may have gaps between its marks, so its centre is a mean and needn't be a level. Weight in a distant band can pull a mark far out, and the centre too.", "Densities of states are of both spins, and are converged to about 5%, except beside narrow peaks and in dips. Those at the Fermi level are averaged over about 0.1 eV, so beside a steep edge they take in its tail.", "The rest of the states lies in shells that aren't named, such as most elements' outer s, or in no orbital, as between the atoms. Most metals' empty p shells aren't projected on, so their neighbours' counts and shares take in part of that weight.", "The d shell of Y is wide enough to take in part of the neighbours' states, so its weight in the filled states and at the Fermi level can be too high.", "These states are calculated without spin–orbit coupling, which would split Sn 5p.", "The remaining notes are on the crystal's structure and ground state.", "r²SCAN can give a metal moments that are too large, or that the real one lacks, and can choose the wrong order."], "values": {"filled_shells": {"Y 4d": {"electrons_per_atom": 2.0, "centre_eV": -1.73, "lower_mark_eV": -5.4, "upper_mark_eV": -0.3}, "Sn 5s": {"electrons_per_atom": 1.3, "centre_eV": -7.56, "lower_mark_eV": -8.7, "upper_mark_eV": -5.5}, "Sn 5p": {"electrons_per_atom": 3.2, "centre_eV": -2.24, "lower_mark_eV": -3.8, "upper_mark_eV": -1.2}}, "states_at_the_fermi_level_per_eV_per_atom": 0.52, "mean_states_per_eV_per_atom_in_ranges_from_the_fermi_level": {"−1.5 to 0 eV": 0.57, "−0.3 to 0 eV": 0.55, "0 to 0.3 eV": 0.64, "0 to 1.5 eV": 0.81}, "shares_at_the_fermi_level_percent": {"Y 4d": 86, "Sn 5p": 6, "the rest": 8}, "states_at_the_fermi_level_per_eV_per_atom_of_its_element": {"Y 4d": 0.72, "Sn 5s": 0.007, "Sn 5p": 0.083}}, "structure": {"cell": {"a": 12.03, "c": 6.253}, "sites": [["Y", "4b", 0, 0.5, 0.25], ["Y", "16k", 0.0803, 0.2169, 0], ["Sn", "4a", 0, 0, 0.25], ["Sn", "8h", 0.1609, 0.6609, 0]], "relaxed_in": "r²SCAN", "starting_structure": "a guess, made by putting other elements into another crystal's structure, and relaxing or resizing it with learned potentials"}, "ground_state": {"method": "r²SCAN", "program": "our DFT code", "energy_above_hull_meV_per_atom": 48, "magnetic_order": "ferromagnetic"}, "notes_on_the_results": {"notes": ["Within 1.5 eV of the Fermi level the density of states, per eV and atom and averaged over about 0.1 eV, is highest (1.28) at the lower end of that range. Within 1.5 eV of the Fermi level it is lowest (0.37) at −0.80 eV.", "The remaining notes are on the crystal's structure and ground state.", "The crystal lies 48 meV per atom above another structure of this formula, a measured one (COD 1527516) in space group P6_3/mcm."]}, "run_times": {"this_property": ["Our DFT code, r²SCAN single point with density of states (16 atoms, 7×7×7 k-mesh, 12×12×12 k-mesh for the density of states, spin-polarised): 4.6 min on 16 vCPUs (Intel Xeon)."]}}